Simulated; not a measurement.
{"formula": "Ti2FeAl3", "space_group": "P6_3/mmc", "property": "Bader charges", "method": {"name": "r²SCAN, with Bader's analysis of the density", "program": "our DFT code", "known_error": "In our tests on over 100 crystals, our DFT code's and VASP's mean charges of an element differed by 0.01 e in the median, and by about 0.3 e at most, in perchlorates, where our DFT code's match a calculation with all the electrons."}, "notes": ["Sites are numbered by element in the order of the structure's list, and are given only where an element's atoms differ by 0.05 e or more.", "A range is over the atoms of one site, which the magnetic order or its distortion makes unlike.", "A Bader charge is not an oxidation state: in a salt it's usually smaller, and in an alloy it also counts how the atoms share the space.", "Our own script averages the atoms' charges, and gives any maximum of the density on a bond between two like atoms of a non-metal or metalloid to those atoms.", "Electrons between the atoms, as in an electride, count as an atom's unless the density has a maximum there.", "The remaining notes are on the crystal's structure and ground state.", "r²SCAN puts the magnetic metals Cr, Fe and Co too low in energy beside many of their compounds, so one that has been made can seem unstable, most of all where that element is among its competing phases.", "A non-collinear magnetic order, of which none was calculated, may be lower.", "r²SCAN can give a metal moments that are too large, or that the real one lacks, and can choose the wrong order."], "caution": "The crystal's structure or ground state is in some doubt; see the notes after the results.", "structure": {"cell": {"a": 5.073, "c": 8.097}, "sites": [["Ti", "4f", "1/3", "2/3", 0.0587], ["Fe", "2a", 0, 0, 0], ["Al", "6h", 0.8324, 0.6648, 0.25]], "relaxed_in": "r²SCAN", "starting_structure": "a calculated one from the Alexandria database"}, "values": {"mean_charges_e": {"Ti": 1.09, "Fe": -2.89, "Al": 0.23}, "charges_of_unlike_sites_e": {"Al": {"from": 0.21, "to": 0.27}}, "mean_basin_volumes_Å3": {"Ti": 12.5, "Fe": 24.7, "Al": 13.5}}, "ground_state": {"method": "r²SCAN", "program": "our DFT code", "energy_above_hull_meV_per_atom": 45, "magnetic_order": "antiferromagnetic"}, "notes_on_the_results": {"notes": ["The remaining notes are on the crystal's structure and ground state.", "In its magnetic order, a distortion strains the crystal by up to 0.3% and shifts atoms by up to 0.02 Å, which is averaged out in the structure that is given."]}, "run_times": {"this_property": ["Our DFT code, r²SCAN single point with Bader charges (24 atoms, 240 k-points, spin-polarised): 57 s on 16 vCPUs (AMD EPYC)."]}}